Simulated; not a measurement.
{"formula": "TiRuTe", "space_group": "F-43m", "property": "relaxed structure and formation energy", "method": {"name": "r²SCAN", "program": "our DFT code", "known_error": "On compounds other than oxides and halides in our tests, it missed measured formation enthalpies by 0.06 eV per atom and volumes by 1.6% on average. Its competing phases and elements may have used any of our builds. Put on one zero, their energies agreed within 0.13 meV per atom in nine of ten, but about one magnetic run in fifty ended in another state."}, "notes": ["A learned potential took the relaxation's first steps, and DFT finished it. No distortion of lower symmetry was looked for, except any that an order of spins or orbitals brings, so the crystal may be unstable against one.", "The values with spin–orbit coupling rest on a further run, with no atom moved. All the others leave it out. In our tests on six compounds, our DFT code and VASP differed by 0.01 eV per atom on average in the coupling's effect on the formation energy.", "The hull is built from a list of measured and predicted phases of these elements, in the same method. Most of those were relaxed by a learned potential and then loosely by DFT, which in a few left the potential's cell as it was.", "In our tests the cohesive energies of 22 transition metals missed by 0.4 eV per atom on average, and a compound carries its elements' errors in proportion.", "Our list of phases has no other structure of this formula, so none was compared.", "The relaxed crystal is itself among the listed phases, one from the Materials Project."], "caution": "Some of these results are doubtful; see the notes after them.", "values": {"formation_energy_eV_per_atom": -0.685, "energy_above_hull_meV_per_atom": 40, "cohesive_energy_eV_per_atom": 5.1, "band_gap_eV": 1.02, "gap_is_direct": false, "least_direct_gap_eV": 1.67, "density_g_per_cm3": 8.08, "volume_Å3_per_atom": 18.94, "magnetic_order": "none", "formation_energy_with_spin_orbit_eV_per_atom": -0.674, "band_gap_with_spin_orbit_eV": 0.98, "least_direct_gap_with_spin_orbit_eV": 1.63, "dimensions_of_bonding": 3, "is_polar": false, "nearest_neighbours_Å": {"Ru–Te": 2.64, "Ti–Ru": 2.64}, "neighbours": {"Ti": "4 Ru at 2.64 Å and 6 Te at 3.05 Å", "Ru": "4 Te at 2.64 Å and 4 Ti at 2.64 Å [RuTe₄ tetrahedron]", "Te": "4 Ru at 2.64 Å and 6 Ti at 3.05 Å"}, "lowest_mixture_of_other_formulas": [{"formula": "TiRu", "space_group": "Pm-3m", "share_of_atoms": 0.5, "formation_energy_eV_per_atom": -0.839, "structure_is_from": "the Materials Project"}, {"formula": "RuTe2", "space_group": "Pnnm", "share_of_atoms": 0.25, "formation_energy_eV_per_atom": -0.398, "structure_is_from": "the Materials Project"}, {"formula": "TiTe2", "space_group": "P-3m1", "share_of_atoms": 0.25, "formation_energy_eV_per_atom": -0.826, "structure_is_from": "the Materials Project"}], "energy_above_that_mixture_meV_per_atom": 40}, "structure": {"cell": {"a": 6.103}, "sites": [["Ti", "4a", 0, 0, 0], ["Ru", "4c", 0.25, 0.25, 0.25], ["Te", "4b", 0.5, 0.5, 0.5]], "relaxed_in": "r²SCAN", "before_relaxation": {"source": "a calculated one from the Open Quantum Materials Database", "space_group": "F-43m", "cell": {"a": 6.123}, "sites": [["Ti", "4a", 0, 0, 0], ["Ru", "4c", 0.25, 0.25, 0.25], ["Te", "4b", 0.5, 0.5, 0.5]]}}, "notes_on_the_results": {"notes": ["Through its 6 Te, Ti shares faces with 4 Ru, edges with 12 Ti, and corners with 6 Ti (Ti–Te–Ti 180°) and 12 Ru. Through its 4 Te, Ru shares faces with 4 Ti, and corners with 12 Ti and 12 Ru (Ru–Te–Ru 109°).", "The formation energy is relative to ω-Ti (lower in r²SCAN than its usual form), hcp Ru and trigonal Te.", "No moments survive from a start with parallel spins.", "The band gap is indirect, from Γ to X. The least direct gap lies at Γ.", "Without spin–orbit coupling, a narrow gap in r²SCAN of a compound of Sb, Te, Hg or Tl can be too wide as well as too narrow."]}, "run_times": {"relaxation_and_ground_state": ["The learned potential PET-MAD, first guess at the structure, which DFT may not use (3 atoms): 8 s on 4 vCPUs (AMD EPYC).", "Our DFT code, r²SCAN single point, 3 runs (3 atoms): from 5 s (5×5×5 k-mesh) to 6 s (9×9×9 k-mesh) on 4 vCPUs (AMD EPYC), summing to 17 s.", "Our DFT code, r²SCAN relaxation (3 atoms, 6×6×6 k-mesh, 4 steps): 7 s on 4 vCPUs (AMD EPYC).", "Our DFT code, r²SCAN single point with band energies, 2 runs (3 atoms, 6×6×6 k-mesh): 5 s (bands at 46 k-points) and 5 s (bands at 22 k-points) on 4 vCPUs (AMD EPYC).", "Our DFT code, r²SCAN+SOC single point with band energies (3 atoms, 5×5×5 k-mesh, bands at 8 k-points): 7 s on 4 vCPUs (AMD EPYC).", "Together these used 3.3 vCPU-minutes."]}}